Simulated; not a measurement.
{"formula": "NaNi4(CO3)3(OH)3·3H2O", "space_group": "P6_3", "property": "magnetic ground state among collinear orders", "method": {"name": "r²SCAN+U+rVV10 (U = 2.4 eV on Ni)", "program": "dft", "known_error": "On oxides and halides with a U in our tests, it told rightly whether a magnet has a net moment or is an antiferromagnet in 158 of 184, missed measured ordered moments by 0.3 μB on average, and gave an order to 10 of 11 that really have none. Its competing phases and elements may have used any of our builds. Put on one zero, their energies agreed within 0.13 meV per atom in nine of ten, but about one magnetic run in fifty ended in another state."}, "notes": ["The moments are spins alone, and a site's is that within a sphere whose radius is about 0.4 of its atom's shortest bond.", "A label such as Ni1 counts that element's sites, in the structure's order.", "In our tests on oxides of divalent Mn or Ni, the gap in r²SCAN with a U was mostly too narrow, by up to 1.8 eV."], "caution": "Some of these results are doubtful; see the notes after them.", "structure": {"cell": {"a": 10.271, "c": 6.052}, "sites": [["Na", "2a", 0, 0, -0.0029], ["Ni", "2b", "1/3", "2/3", 0.2364], ["Ni", "6c", 0.0024, 0.4878, 0.1247], ["H", "6c", 0.0283, 0.2396, 0.2193], ["H", "6c", 0.083, 0.8048, 0.2434], ["H", "6c", 0.1628, 0.4437, 0.4415], ["C", "6c", 0.2175, 0.7816, 0.8669], ["O", "6c", 0.086, 0.4217, 0.8662], ["O", "6c", 0.0923, 0.1965, 0.2492], ["O", "6c", 0.139, 0.5187, 0.3892], ["O", "6c", 0.1369, 0.7343, 0.6934], ["O", "6c", 0.1823, 0.702, 0.0453]], "relaxed_in": "r²SCAN+U+rVV10 (U = 2.4 eV on Ni)", "starting_structure": "a measured one from the Crystallography Open Database"}, "values": {"magnetic_order": "antiferromagnetic", "kind_of_order_is_decided_in_this_method": true, "net_moment_μB_per_formula_unit": 0.0, "site_moments_μB": {"Ni1": [1.7, -1.7], "Ni2": [1.7, -1.7], "O5": [0.04, -0.04]}, "list_of_orders": [{"order": "the ground state's order (spins opposed in none of the Ni1–Ni2 pairs at 3.03 Å, all of the Ni2–Ni2 pairs at 3.04 Å and all of the Ni1–Ni2 pairs at 3.79 Å)", "energy_meV_per_magnetic_atom": -8.5}, {"order": "spins opposed in 1/6 of the Ni1–Ni2 pairs at 3.03 Å, 2/3 of the Ni2–Ni2 pairs at 3.04 Å and 5/6 of the Ni1–Ni2 pairs at 3.79 Å", "energy_meV_per_magnetic_atom": -6.5}, {"order": "spins opposed in 2/3 of the Ni1–Ni2 pairs at 3.03 Å, none of the Ni2–Ni2 pairs at 3.04 Å and 2/3 of the Ni1–Ni2 pairs at 3.79 Å", "energy_meV_per_magnetic_atom": -6.0}, {"order": "spins opposed in all of the Ni1–Ni2 pairs at 3.03 Å, none of the Ni2–Ni2 pairs at 3.04 Å and all of the Ni1–Ni2 pairs at 3.79 Å", "energy_meV_per_magnetic_atom": -5.3}, {"order": "parallel spins", "energy_meV_per_magnetic_atom": 0}]}, "ground_state": {"method": "r²SCAN+U+rVV10", "program": "dft", "energy_above_hull_meV_per_atom": 6}, "notes_on_the_results": {"notes": ["By their coarse meshes of k-points, the list's energies can be several meV off.", "Spins are parallel out to 3.02 Å, and opposed in all of the Ni2–Ni2 pairs at 3.04 Å and in all of the Ni1–Ni2 pairs at 3.80 Å. The pairs that O bridges at over 140° are Ni–O–Ni at 3.80 Å (140°), all opposed.", "This is the lowest state found from 30 collinear starts. The list's distances and energies, per Ni, are from rougher runs with fewer k-points, on the structure relaxed from parallel spins. With the two compared states relaxed and with the full k-points, this state lies 9.0 meV per Ni below parallel spins. The list leaves out further states, from −5.8 up."]}}